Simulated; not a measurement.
{"formula": "SrCa2Ga2Al2", "space_group": "R-3m", "property": "relaxed structure and formation energy", "method": {"name": "r²SCAN", "program": "dft", "known_error": "On alloys and other crystals with few anions or none in our tests, it missed measured formation enthalpies by 0.05 eV per atom and volumes by 1.5% on average. Its competing phases and elements may have used any of our builds. Put on one zero, their energies agreed within 0.13 meV per atom in nine of ten, but about one magnetic run in fifty ended in another state."}, "notes": ["DFT took every step of the relaxation. No distortion of lower symmetry was looked for, except any that an order of spins or orbitals brings, so the crystal may be unstable against one.", "The hull is built from a list of measured and predicted phases of these elements, in the same method. Most of those were relaxed by a learned potential and then loosely by DFT, which in a few left the potential's cell as it was.", "The states at the Fermi level are averaged over about 0.1 eV.", "The formation energy is relative to fcc Sr (ferromagnetic in r²SCAN, unlike the real metal; the moments lower that metal by about 8 meV per Sr atom), fcc Ca, α-Ga and fcc Al.", "Our list of phases has no other structure of this formula, so none was compared."], "caution": "Some of these results are doubtful; see the notes after them.", "values": {"formation_energy_eV_per_atom": -0.371, "energy_above_hull_meV_per_atom": 82, "cohesive_energy_eV_per_atom": 3.06, "band_gap_eV": 0.0, "states_at_fermi_level_per_eV_per_atom": 0.48, "unenhanced_sommerfeld_coefficient_mJ_per_K2_per_mol_of_atoms": 1.13, "density_g_per_cm3": 3.3, "volume_Å3_per_atom": 25.99, "magnetic_order": "none", "dimensions_of_bonding": 3, "is_polar": false, "nearest_neighbours_Å": {"Ga–Al": 2.61, "Ca–Ga": 3.03, "Sr–Al": 3.48}, "neighbours": {"Sr": "6 Al at 3.48 Å and 6 Ga at 3.61 Å", "Ca": "4 Ga (3 at 3.03 and 1 at 3.76 Å), 3 Al at 3.13 Å and 3 Ca at 3.42 Å", "Ga": "3 Al at 2.61 Å, 4 Ca (3 at 3.03 and 1 at 3.76 Å) and 3 Sr at 3.61 Å", "Al": "3 Ga at 2.61 Å, 3 Ca at 3.13 Å and 3 Sr at 3.48 Å"}, "lowest_mixture_of_other_formulas": [{"formula": "CaAl2", "space_group": "Fd-3m", "share_of_atoms": 0.343, "formation_energy_eV_per_atom": -0.363, "structure_is_from": "the Materials Project"}, {"formula": "Sr8Ga7", "space_group": "P2_13", "share_of_atoms": 0.268, "formation_energy_eV_per_atom": -0.481, "structure_is_from": "the Materials Project"}, {"formula": "Ca3Ga3Al2", "space_group": "Cmcm", "share_of_atoms": 0.229, "formation_energy_eV_per_atom": -0.508, "structure_is_from": "Alexandria"}, {"formula": "Ca8Ga7", "space_group": "P2_13", "share_of_atoms": 0.161, "formation_energy_eV_per_atom": -0.519, "structure_is_by_analogy": true}], "energy_above_that_mixture_meV_per_atom": 82, "lower_form_from_a_second_start": {"space_group": "R-3m", "cell": {"a": 4.357, "c": 37.199}, "sites": [["Sr", "3a", 0, 0, 0], ["Ca", "6c", 0, 0, 0.1189], ["Ga", "6c", 0, 0, 0.268], ["Al", "6c", 0, 0, 0.3973]]}}, "structure": {"cell": {"a": 4.511, "c": 30.971}, "sites": [["Sr", "3a", 0, 0, 0], ["Ca", "6c", 0, 0, 0.131], ["Ga", "6c", 0, 0, 0.2524], ["Al", "6c", 0, 0, 0.408]], "relaxed_in": "r²SCAN", "before_relaxation": {"source": "a calculated one from the Alexandria database", "space_group": "R-3m", "cell": {"a": 4.543, "c": 30.98}, "sites": [["Sr", "3a", 0, 0, 0], ["Ca", "6c", 0, 0, 0.13], ["Ga", "6c", 0, 0, 0.2545], ["Al", "6c", 0, 0, 0.4068]]}}, "notes_on_the_results": {"notes": ["Started from a learned potential's guess instead, DFT relaxes the crystal into another form, with space group R-3m and 29.12 Å³ per atom, which is 21 meV per atom lower, and which the energy above the hull doesn't count.", "Neighbours in that form: Sr has 6 Al at 3.46 Å and 6 Ga at 3.50 Å. Ca has 3 Ga at 3.21 Å and 3 Al at 3.24 Å. Ga has 3 Al at 2.52 Å, 3 Ca at 3.21 Å and 3 Sr at 3.50 Å. Al has 3 Ga at 2.52 Å, 3 Ca at 3.24 Å and 3 Sr at 3.46 Å.", "In that form the strongest bonds, judged by their lengths, form layers, and the shortest contact between those is Ca–Ca at 4.36 Å.", "The other values and the later notes are of the crystal, and not of that form.", "No moments survive from a start with parallel spins."]}, "run_times": {"relaxation_and_ground_state": ["The learned potential PET-MAD, first guess at the structure, which DFT may not use (7 atoms): 16 s on 4 vCPUs (AMD EPYC).", "r²SCAN single point, 7 runs (7 atoms): from 5 s (169 k-points, light settings) to 35 s (578 k-points) on 4 vCPUs, summing to 85 s.", "r²SCAN relaxation, 4 runs (7 atoms): from 9 s (338 k-points, 6 steps) to 19 s (196 k-points, spin-polarised, 4 steps) on 16 vCPUs, summing to 59 s.", "r²SCAN relaxation (7 atoms, 100 k-points, 4 steps): 22 s on 4 vCPUs (Intel Xeon).", "r²SCAN single point with band energies (7 atoms, 338 k-points, bands at 156 k-points): 13 s on 16 vCPUs (Intel Xeon).", "Together these used 27 vCPU-minutes."]}}